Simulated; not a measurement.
{"formula": "Rb2GdYTe4", "space_group": "P-3m1", "property": "electric field gradients and quadrupole couplings", "method": {"name": "r²SCAN+rVV10", "program": "dft", "known_error": "In our tests on 74 crystals, none a known magnet or with a U, 83 quadrupole couplings lay typically 10% from the measured ones, but small ones can be far off, and in four salts with nearly degenerate d orbitals Fe's Mössbauer splittings were mostly 1.6 to 3 times too large."}, "notes": ["The gradients are for atoms at rest. Vzz is the tensor's principal value of largest size. A coupling is the size of eQVzz/h, for the isotope's tabulated quadrupole moment Q (Stone, IAEA, INDC(NDS)-0833, 2021). A site's number counts its element's sites in the structure's order.", "Spin–orbit coupling is left out, which can move the gradients at and beside Gd and Te. In our tests it moved some heavy elements' by next to nothing, and Bi's in Bi₂Se₃ by over half.", "The gradient at Gd is less sure than the known error says: in our tests on three metals, Gd's was 0.4 to 1.6 times the measured one.", "The gradients are those of the magnetic state, whose order, uneven filling of the orbitals or slight distortion can give a site a gradient or an asymmetry that the structure's symmetry forbids. Where it makes a site's atoms differ, the largest is given. An NQR line leaves out the hyperfine field of that order, which would split it.", "The remaining notes are on the crystal's structure and ground state.", "The gap in r²SCAN+rVV10 is typically 20 to 30% too narrow, by our tests.", "With spin–orbit coupling a gap in r²SCAN+rVV10 is usually too narrow, so it needn't be nearer the real one than the gap without.", "r²SCAN+rVV10 can choose the wrong magnetic order, or give one to a crystal that really has none."], "structure": {"cell": {"a": 4.499, "c": 16.927}, "sites": [["Rb", "2d", "1/3", "2/3", 0.2508], ["Gd", "1a", 0, 0, 0], ["Y", "1b", 0, 0, 0.5], ["Te", "2d", "1/3", "2/3", 0.6005], ["Te", "2d", "1/3", "2/3", 0.8979]], "relaxed_in": "r²SCAN+rVV10", "starting_structure": "a calculated one from the Open Quantum Materials Database"}, "values": {"sites": {"Rb": {"Vzz_1e21_V_per_m2": -3.93, "asymmetry": 0.0, "Vzz_axis": "along c", "isotope": "87Rb", "quadrupole_coupling_size_MHz": 12.7, "highest_NQR_line_MHz": 6.35}, "Gd": {"Vzz_1e21_V_per_m2": 0.48, "asymmetry": 0.09, "isotope": "155Gd", "quadrupole_coupling_size_MHz": 14.8, "highest_NQR_line_MHz": 7.4}, "Y": {"Vzz_1e21_V_per_m2": 0.3, "asymmetry": 0.0}, "Te1": {"Vzz_1e21_V_per_m2": -1.12, "asymmetry": 0.0}, "Te2": {"Vzz_1e21_V_per_m2": -0.065, "asymmetry": 0.21}}}, "ground_state": {"method": "r²SCAN+rVV10", "program": "dft", "energy_above_hull_meV_per_atom": 3, "magnetic_order": "antiferromagnetic"}, "run_times": {"this_property": ["r²SCAN+rVV10 single point with electric field gradients (16 atoms, 150 k-points, spin-polarised): 95 s on 16 vCPUs (Intel Xeon)."]}}